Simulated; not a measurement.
{"property": "core-level binding energies and their shifts (XPS)", "surface": "bare Mo(110)", "species": "WOCl4 (tetrachlorooxotungsten), after a reaction on the surface. It is split into Cl3OW (bonded to the surface's Mo) and Cl (bonded to the surface's Mo). Within the adsorbate 1 W–Cl bond opened.", "structure_from": "r²SCAN+rVV10 in our DFT code relaxed it, after a search with a learned potential. That search was for the whole adsorbate and met this product on the way, so other products may lie lower, and the barrier to it wasn't calculated. In that functional it lies at -6.54 eV from the clean slab and the free adsorbate.", "series": ["Core levels of the products of the adsorption of compounds of W on bare Mo(110), changing the ligands", "Core levels of the products of the adsorption of WOCl4 on the close-packed faces of bare metals, changing the metal", "Core levels of the products of the adsorption of WOCl4 on the metals, nitrides and oxides that meet in selective deposition, changing the surface"], "slab": "The slab was cut from the bulk crystal, with 4 atomic layers. The lowest 2 are held at the bulk's places. Here its cell has 64 Mo, W, O and 4 Cl in all, on 1.12 nm², which makes 0.89 of the added species per nm².", "definition": "A binding energy is the energy that takes one electron out of that atom's core shell, with the other electrons relaxed and the nuclei held, as in the main line of an X-ray photoelectron spectrum (XPS). It counts from the Fermi level. For a shift from a gas, the clean face's work function is added. A shift is this line less the other, so that a positive one is a higher binding energy. Its initial-state part is the change in the depth of the shell's Kohn–Sham level without a hole, and its final-state part is the rest, which is negative where the hole is better screened. Satellites, multiplets and vibrations are left out.", "method": "Plane-wave PAW DFT in VASP 6.6.1, in r²SCAN, RPBE and PBEsol, all on that one structure, with a cutoff of 450 eV, real-space projectors, Gaussian smearing of 0.15 eV, a Γ-centred 3×3 mesh, and the Coulomb kernel cut off across the vacuum. The PAW files are Mo_sv, W_sv_GW, O and Cl_GW. Each energy is the difference of two self-consistent total energies, with and without the hole (ΔSCF). The hole is spherical and has no spin, and the rest of the core is frozen. The runs have no spin. The electron goes to the Fermi level. Our own classical correction, for a charge and its mirror image with the calculated dipole, takes out the repulsion of the hole's periodic images. Charges are Bader's, from critic2, and count the hole's own. They're only a rough guide to a shift, since a hole makes its atom's basin swell, and the border between two atoms of one element moves easily. So a species' gain of Bader electrons overstates what the hole draws from the slab, most of all where its atom is bonded to the surface. A bond here is a distance within about 0.4 Å of the sum of two covalent radii.", "scale": "The calculation gives only differences, so each functional is made to match one measured line of each element, which no shift depends on: W 4f7/2 at 31.4 eV from the Fermi level in tungsten (as given by the X-Ray Data Booklet); Cl 2p3/2 at 207.39 eV in HCl gas (as given by Beach, 1985); O 1s at 539.9 eV in H2O gas (as given by Ozaki et al., 2016); Mo 3d5/2 at 227.9 eV from the Fermi level in molybdenum (as given by the X-Ray Data Booklet).", "known_errors": "Our lab check was on faces of metals, clean and with atoms or small molecules. r²SCAN missed 19 measured shifts of the substrate's own top atoms by 0.07 eV on average, or 20% of their mean size (RPBE by 0.06 eV and PBEsol by 0.06 eV), and by 0.1 at most, and had the right sign in 15 of the 15 of 0.2 eV or more. It missed 34 binding energies by 0.20 eV on average, or 0.05% (RPBE by 0.26 eV and PBEsol by 0.27 eV), and by 0.7 at most. In a change of those from one species or surface to another it missed by 0.29 eV, or 23% of the changes' mean size. That met our own marks. It had no case like this one, with such a species on this sort of substrate, so these values' errors may be larger. A transition metal's own line in a compound is less sure: r²SCAN missed 6 measured shifts of Ti, Cr, Fe and Co between gases by 0.45 eV on average, or 18% (HSE06 by 0.30 eV). The scale of W is set in a metallic crystal, and carries over to other materials less well. On such scales r²SCAN's binding energies of gases were off from measurements by -0.1 to +0.1 eV for Sn, -1.2 to -0.3 eV for Ti, -1.1 to -0.3 eV for Cr, +0.3 to +0.4 eV for Fe and +0.2 to +0.9 eV for Co (at most 0.3%), and no other element was tested. A distance between such a line and another element's has that error too, and shifts between like compounds should be surer. On the molecules by which we chose the PAW files, r²SCAN's shifts differed on average from those of all-electron PySCF, whose whole core relaxes, by 0.07 eV for W (1%; 4 molecules; 0.03 eV in the final-state part alone), 0.09 eV for Cl (3%; 7 molecules; 0.03 eV in the final-state part alone), 0.03 eV for O (2%; 8 molecules; 0.05 eV in the final-state part alone) and 0.17 eV for Mo (3%; 4 molecules; 0.04 eV in the final-state part alone). In tests on Al, Cu or Ru, a line moved by 0.02 eV on average and 0.07 at most with the holes twice as far apart, at the same coverage (6 holes, in PBEsol); by 0.01 eV on average and 0.02 at most with a finer k-mesh (6 holes, in PBEsol); by 0.04 eV on average and 0.14 at most with a cutoff of 600 eV and exact projectors (6 holes, in r²SCAN). At the top of a tall species the holes' distance moved one by 0.11 eV. No thicker slab of a metal was tested. No shift of a surface species from a free molecule was checked against measurements, and such a one also has the error of the face's vacuum level. The lines are for this coverage, and include the field of the species in the other cells. In three PBEsol tests outside metals, a quarter of the coverage moved a line by 0.14 to 0.37 eV, or 14 to 27% of the species' change to the vacuum level. A line also depends on its structure: bonds 0.02 Å shorter moved one molecule's Hf 4f by 0.22 eV.", "substrate": {"about": "Its own lines are of a hole in a supercell of 64 atoms of the bulk crystal, at the slab's calculated lattice. The scales' crystals have lattices of their own, so even a pure metal's line can differ a little from the one that sets its scale.", "binding_energy_eV": {"Mo 3d5/2": {"r²SCAN": 227.9, "RPBE": 227.9, "PBEsol": 227.9}}, "clean_face's_work_function_eV": {"r²SCAN": 4.63, "RPBE": 4.45, "PBEsol": 4.74}, "work_function_with_the_species_in_r²SCAN_eV": 4.73}, "lines": [{"line": "W 4f7/2", "atom": "W1", "which_is": "W in Cl3OW, bonded to O and 3 Cl, and to 2 Mo of the surface", "atoms_like_it_with_itself": 1, "bond_lengths_ang": {"O": [1.82], "Cl": [2.29, 2.46, 2.79], "surface Mo": [2.58, 2.63]}, "height_over_the_clean_face's_outermost_heavy_atom_ang": 2.2, "binding_energy_eV": {"r²SCAN": 32.06, "RPBE": 31.99, "PBEsol": 31.98}, "shifts": [{"from": "free WOCl4's W bonded to O and 4 Cl", "eV": {"r²SCAN": -6.2, "RPBE": -5.98, "PBEsol": -5.69}, "initial-state_part_in_r²SCAN_eV": -2.79, "final-state_part_in_r²SCAN_eV": -3.41}], "in_r²SCAN": {"bader_charge_without_and_with_the_hole_e": [1.33, 0.93], "species'_gain_of_bader_electrons_with_the_hole": 1.23, "correction_for_the_hole's_images_already_included_eV": 0.0}}, {"line": "Cl 2p3/2", "atom": "Cl2", "which_is": "Cl, bonded to 3 Mo of the surface", "atoms_like_it_with_itself": 1, "bond_lengths_ang": {"surface Mo": [2.51, 2.53, 2.57]}, "height_over_the_clean_face's_outermost_heavy_atom_ang": 1.9, "binding_energy_eV": {"r²SCAN": 199.36, "RPBE": 199.39, "PBEsol": 199.44}, "shifts": [{"from": "free WOCl4's Cl bonded to W", "eV": {"r²SCAN": -2.02, "RPBE": -2.06, "PBEsol": -1.84}, "initial-state_part_in_r²SCAN_eV": 0.56, "final-state_part_in_r²SCAN_eV": -2.58}], "in_r²SCAN": {"bader_charge_without_and_with_the_hole_e": [-0.63, -0.11], "species'_gain_of_bader_electrons_with_the_hole": 0.55, "correction_for_the_hole's_images_already_included_eV": 0.0}}, {"line": "O 1s", "atom": "O3", "which_is": "O in Cl3OW, bonded to W, and to Mo of the surface", "atoms_like_it_with_itself": 1, "bond_lengths_ang": {"W": [1.82], "surface Mo": [2.01]}, "height_over_the_clean_face's_outermost_heavy_atom_ang": 2.1, "binding_energy_eV": {"r²SCAN": 530.18, "RPBE": 530.24, "PBEsol": 530.42}, "shifts": [{"from": "free WOCl4's O bonded to W", "eV": {"r²SCAN": -4.04, "RPBE": -3.97, "PBEsol": -3.71}, "initial-state_part_in_r²SCAN_eV": -1.31, "final-state_part_in_r²SCAN_eV": -2.73}], "in_r²SCAN": {"bader_charge_without_and_with_the_hole_e": [-1.01, -0.7], "species'_gain_of_bader_electrons_with_the_hole": 0.87, "correction_for_the_hole's_images_already_included_eV": 0.0}}, {"line": "Cl 2p3/2", "atom": "Cl4", "which_is": "Cl in Cl3OW, bonded to W, and to 3 Mo of the surface", "atoms_like_it_with_itself": 1, "bond_lengths_ang": {"W": [2.79], "surface Mo": [2.53, 2.62, 2.64]}, "height_over_the_clean_face's_outermost_heavy_atom_ang": 2.0, "binding_energy_eV": {"r²SCAN": 199.61, "RPBE": 199.64, "PBEsol": 199.69}, "shifts": [{"from": "free WOCl4's Cl bonded to W", "eV": {"r²SCAN": -1.76, "RPBE": -1.81, "PBEsol": -1.59}, "initial-state_part_in_r²SCAN_eV": 0.84, "final-state_part_in_r²SCAN_eV": -2.6}], "in_r²SCAN": {"bader_charge_without_and_with_the_hole_e": [-0.63, -0.12], "species'_gain_of_bader_electrons_with_the_hole": 0.62, "correction_for_the_hole's_images_already_included_eV": 0.0}}, {"line": "Cl 2p3/2", "atom": "Cl5", "which_is": "Cl in Cl3OW, bonded to W, and to 2 Mo of the surface", "atoms_like_it_with_itself": 1, "bond_lengths_ang": {"W": [2.46], "surface Mo": [2.58, 2.71]}, "height_over_the_clean_face's_outermost_heavy_atom_ang": 2.2, "binding_energy_eV": {"r²SCAN": 199.76, "RPBE": 199.78, "PBEsol": 199.81}, "shifts": [{"from": "free WOCl4's Cl bonded to W", "eV": {"r²SCAN": -1.62, "RPBE": -1.68, "PBEsol": -1.47}, "initial-state_part_in_r²SCAN_eV": 0.97, "final-state_part_in_r²SCAN_eV": -2.59}], "in_r²SCAN": {"bader_charge_without_and_with_the_hole_e": [-0.62, -0.11], "species'_gain_of_bader_electrons_with_the_hole": 0.65, "correction_for_the_hole's_images_already_included_eV": 0.0}}, {"line": "Cl 2p3/2", "atom": "Cl6", "which_is": "Cl in Cl3OW, bonded to W", "atoms_like_it_with_itself": 1, "bond_lengths_ang": {"W": [2.29]}, "height_over_the_clean_face's_outermost_heavy_atom_ang": 3.9, "binding_energy_eV": {"r²SCAN": 198.55, "RPBE": 198.6, "PBEsol": 198.59}, "shifts": [{"from": "free WOCl4's Cl bonded to W", "eV": {"r²SCAN": -2.82, "RPBE": -2.86, "PBEsol": -2.69}, "initial-state_part_in_r²SCAN_eV": -0.69, "final-state_part_in_r²SCAN_eV": -2.13}], "in_r²SCAN": {"bader_charge_without_and_with_the_hole_e": [-0.56, 0.01], "species'_gain_of_bader_electrons_with_the_hole": 0.84, "correction_for_the_hole's_images_already_included_eV": -0.06}}, {"line": "Mo 3d5/2", "atom": "Mo7", "which_is": "surface Mo bonded to 10 Mo, and to W and Cl of the species", "atoms_like_it_with_itself": 2, "bond_lengths_ang": {"Mo": "2.70 to 3.17", "species W": [2.58], "species Cl": [2.62]}, "height_over_the_clean_face's_outermost_heavy_atom_ang": 0.1, "binding_energy_eV": {"r²SCAN": 227.63, "RPBE": 227.63, "PBEsol": 227.63}, "shifts": [{"from": "the substrate's own line", "eV": {"r²SCAN": -0.26, "RPBE": -0.27, "PBEsol": -0.27}, "initial-state_part_in_r²SCAN_eV": -0.19, "final-state_part_in_r²SCAN_eV": -0.07}], "in_r²SCAN": {"bader_charge_without_and_with_the_hole_e": [0.18, -0.29], "correction_for_the_hole's_images_already_included_eV": 0.0}}, {"line": "Mo 3d5/2", "atom": "Mo8", "which_is": "surface Mo bonded to 10 Mo, and to Cl of the species", "atoms_like_it_with_itself": 6, "bond_lengths_ang": {"Mo": "2.61 to 3.15", "species Cl": [2.53]}, "height_over_the_clean_face's_outermost_heavy_atom_ang": 0.0, "binding_energy_eV": {"r²SCAN": 227.73, "RPBE": 227.71, "PBEsol": 227.72}, "shifts": [{"from": "the substrate's own line", "eV": {"r²SCAN": -0.17, "RPBE": -0.19, "PBEsol": -0.18}, "initial-state_part_in_r²SCAN_eV": -0.02, "final-state_part_in_r²SCAN_eV": -0.15}], "in_r²SCAN": {"bader_charge_without_and_with_the_hole_e": [0.13, -0.3], "range_of_the_like_atoms'_initial-state_shifts_from_this_one_eV": [-0.02, 0.05], "correction_for_the_hole's_images_already_included_eV": 0.0}}, {"line": "Mo 3d5/2", "atom": "Mo9", "which_is": "surface Mo bonded to 10 Mo, and to O of the species", "atoms_like_it_with_itself": 1, "bond_lengths_ang": {"Mo": "2.58 to 3.22", "species O": [2.01]}, "height_over_the_clean_face's_outermost_heavy_atom_ang": 0.1, "binding_energy_eV": {"r²SCAN": 227.95, "RPBE": 227.92, "PBEsol": 227.92}, "shifts": [{"from": "the substrate's own line", "eV": {"r²SCAN": 0.06, "RPBE": 0.03, "PBEsol": 0.02}, "initial-state_part_in_r²SCAN_eV": 0.18, "final-state_part_in_r²SCAN_eV": -0.12}], "in_r²SCAN": {"bader_charge_without_and_with_the_hole_e": [0.39, -0.07], "correction_for_the_hole's_images_already_included_eV": 0.0}}], "agreement_of_the_functionals": {"shifts_whose_sign_they_agree_on": 8, "shifts_whose_sign_they_disagree_on": 0, "other_shifts_within_0.1_eV_of_zero_in_one_or_more": 1, "their_mean_span": "0.19 eV, or 9% of the shifts' mean size"}, "clean_face's_top_atoms'_binding_energies_in_r²SCAN_eV": ["Mo bonded to 10 Mo, 0.0 Å deep: 227.71", "Mo bonded to 14 Mo, 2.1 Å deep: 228.03"], "structure": {"about": "In Å, with z along the outward normal. The atoms with lines are numbered, and the rest of the species and the slab's nearest atoms follow.", "cell_ang": [[10.891, 0.0, 0.0], [-3.63, 10.268, 0.0], [0.0, 0.0, 21.0]], "atoms": ["W1 0.00 0.00 0.00", "Cl2 0.74 -4.22 -0.26", "O3 0.31 1.79 -0.06", "Cl4 2.78 0.19 -0.16", "Cl5 -2.44 0.30 0.03", "Cl6 0.23 -1.46 1.74", "Mo7 1.29 -0.69 -2.12", "Mo8 0.38 -5.86 -2.15", "Mo9 0.32 1.98 -2.06", "Mo -0.62 -3.22 -2.12", "Mo 4.05 -0.73 -2.14", "Mo 2.20 -3.29 -2.16", "Mo -0.49 4.43 -2.19", "Mo -1.41 -0.73 -2.10", "Mo -2.46 1.92 -2.15", "Mo 3.05 1.88 -2.16", "Mo 1.26 -4.53 -4.31", "Mo 2.16 0.62 -4.31", "Mo -0.55 -7.13 -4.34", "Mo 0.33 -1.99 -4.31", "Mo 1.27 3.18 -4.34", "Mo -2.38 -5.83 -2.19", "Mo -0.54 0.59 -4.30", "Mo -4.22 -0.68 -2.19", "Mo 2.18 -7.11 -4.31", "Mo 2.18 4.46 -2.20", "Mo 3.09 -1.95 -4.33", "Mo -1.45 -4.55 -4.30", "Mo -1.48 -8.37 -2.22"]}, "run_times": ["the ground state of a slab in VASP, in PBEsol and then RPBE and then r²SCAN (70 atoms): 2,647 s on 16 vCPUs (Intel Xeon).", "a core hole of a slab in VASP, in PBEsol and then RPBE and then r²SCAN, 9 runs (70 atoms): 2,442 to 4,655 s each on 16 vCPUs (AMD EPYC, Intel Xeon)."]}